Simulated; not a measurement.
{"formula": "Ba(BF4)F", "space_group": "Amm2", "property": "effective masses", "method": {"name": "r²SCAN without spin–orbit coupling or phonons, as the bare bands' conductivity masses, averaged over each edge's carriers at 300 K", "program": "The DFT code and BoltzTraP2 26.3.1", "known_error": "We have no test on bands as narrow as its holes', whose masses depend strongly on the functional, and whose real carriers often hop as small polarons, while in our tests the electrons' masses of 12 semiconductors were 8% off HSE06's."}, "notes": ["A carrier's mass is the harmonic mean over directions.", "The distance to the next band is the least at one k-point, among the states within 0.1 eV of the edge.", "Coordinates of k are in the reciprocal axes of the conventional cell.", "The remaining notes are on the crystal's structure and ground state.", "The gap of a halide in r²SCAN is typically 25 to 35% too narrow, by our tests."], "structure": {"cell": {"a": 5.236, "b": 4.814, "c": 7.627}, "sites": [["Ba", "2a", 0, 0, 0], ["B", "2b", 0.5, 0, 0.4177], ["F", "2a", 0, 0, 0.6592], ["F", "4c", 0.2771, 0, 0.3148], ["F", "4e", 0.5, 0.2386, 0.5203]], "relaxed_in": "r²SCAN", "starting_structure": "a calculated one from the Alexandria database"}, "values": {"electron_mass_mₑ": 0.58, "electron_masses_by_direction_mₑ": {"along a": 0.54, "along b": 0.6, "along c": 0.61}, "electron_density_of_states_mass_mₑ": 0.57, "effective_density_of_conduction_states_at_300_K_per_cm3": 1.1e+19, "conduction_bottom_at": "Γ", "distance_to_the_next_conduction_band_eV": 1.13, "hole_mass_mₑ": 9.0, "hole_masses_by_direction_mₑ": {"along c": 6.1, "along b": 8.0, "along a": 23}, "hole_density_of_states_mass_mₑ": 22, "effective_density_of_valence_states_at_300_K_per_cm3": 2.6e+21, "valence_top_at": "near k = (0.5, 0.29, 1)", "distance_to_the_next_valence_band_eV": 0.0}, "ground_state": {"method": "r²SCAN", "program": "dft", "energy_above_hull_meV_per_atom": 18, "magnetic_order": "none"}, "notes_on_the_results": {"notes": ["The remaining notes are on the crystal's structure and ground state.", "The crystal lies 18 meV per atom above another structure of this formula, one from our own calculations in space group Pmn2_1."]}, "run_times": {"this_property": ["r²SCAN single point with band energies, 5 runs (7 atoms, 90 k-points): from 13 s (bands at 108 k-points) to 23 s (bands at 320 k-points) on 4 vCPUs (AMD EPYC), summing to 96 s.", "BoltzTraP2, band interpolation and Boltzmann transport (7 atoms, 4 bands, 598 irreducible k-points): 6 s on 4 vCPUs (AMD EPYC).", "Together these used 6.8 vCPU-minutes."]}}